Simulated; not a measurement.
{"formula": "ZrTi2Fe9", "space_group": "R-3m", "property": "relaxed structure and formation energy", "method": {"name": "r²SCAN", "program": "dft", "known_error": "On magnetic metals in our tests, it missed measured formation enthalpies by 0.08 eV per atom and volumes by 2% on average. Its competing phases and elements may have used any of our builds. Put on one zero, their energies agreed within 0.13 meV per atom in nine of ten, but about one magnetic run in fifty ended in another state."}, "notes": ["A learned potential took the relaxation's first steps, and DFT finished it. No distortion of lower symmetry was looked for, except any that an order of spins or orbitals brings, so the crystal may be unstable against one.", "The hull is built from a list of measured and predicted phases of these elements, in the same method. Most of those were relaxed by a learned potential and then loosely by DFT, which in a few left the potential's cell as it was.", "In our tests the cohesive energies of 22 transition metals missed by 0.4 eV per atom on average, and a compound carries its elements' errors in proportion.", "The states at the Fermi level are averaged over about 0.1 eV.", "A label such as Fe1 counts that element's sites, in the structure's order.", "Our list of phases has no other structure of this formula, so none was compared.", "r²SCAN puts the magnetic metals Cr, Fe and Co too low in energy beside many of their compounds, so one that has been made can seem unstable, most of all where that element is among its competing phases. In our tests, the formation energies of CoSb, Co₂P, Zr₂Co, HfCo₂, FeGe, FeSi and Cr₃Si lay about 0.1 to 0.2 eV per atom above measured ones, but those of Pt's alloys with Cr or Fe (CrPt₃, FePt, FePt₃ and Fe₃Pt) lay about as far below.", "r²SCAN can give a metal moments that are too large, or that the real one lacks, and can choose the wrong order."], "values": {"formation_energy_eV_per_atom": -0.14, "energy_above_hull_meV_per_atom": 25, "cohesive_energy_eV_per_atom": 4.89, "band_gap_eV": 0.0, "states_at_fermi_level_per_eV_per_atom": 0.37, "unenhanced_sommerfeld_coefficient_mJ_per_K2_per_mol_of_atoms": 0.88, "density_g_per_cm3": 7.08, "volume_Å3_per_atom": 13.48, "magnetic_order": "ferrimagnetic", "kind_of_order_is_decided_in_this_method": true, "net_moment_μB_per_formula_unit": 17.57, "dimensions_of_bonding": 3, "is_polar": false, "nearest_neighbours_Å": {"Fe–Fe": 2.39, "Ti–Fe": 2.8, "Zr–Fe": 2.81}, "neighbours": {"Zr": "18 Fe (6 at 2.81 and 12 at 3.16 Å) and 2 Ti at 3.39 Å", "Ti": "12 Fe (6 at 2.80, 3 at 2.83 and 3 at 2.87 Å), 3 Ti at 3.01 Å and 1 Zr at 3.39 Å", "Fe1": "6 Fe at 2.39 Å and 6 Ti at 2.87 Å [icosahedron]", "Fe2": "9 Fe (3 at 2.44, 3 at 2.46 and 3 at 2.81 Å) and 3 Zr at 2.81 Å", "Fe3": "7 Fe at 2.39 to 2.46 Å, 3 Ti (2 at 2.80 and 1 at 2.83 Å) and 2 Zr at 3.16 Å [icosahedron]"}, "lowest_mixture_of_other_formulas": [{"formula": "TiFe2", "space_group": "Fd-3m", "share_of_atoms": 0.5, "formation_energy_eV_per_atom": -0.218, "structure_is_by_analogy": true}, {"formula": "ZrFe5", "space_group": "F-43m", "share_of_atoms": 0.5, "formation_energy_eV_per_atom": -0.113, "structure_is_by_analogy": true}], "energy_above_that_mixture_meV_per_atom": 25}, "structure": {"cell": {"a": 4.875, "c": 23.59}, "sites": [["Zr", "3a", 0, 0, 0], ["Ti", "6c", 0, 0, 0.1438], ["Fe", "3b", 0, 0, 0.5], ["Fe", "6c", 0, 0, 0.3331], ["Fe", "18h", 0.1653, 0.8347, 0.2481]], "relaxed_in": "r²SCAN", "before_relaxation": {"source": "a calculated one from the Alexandria database", "space_group": "R-3m", "cell": {"a": 4.802, "c": 23.532}, "sites": [["Zr", "3a", 0, 0, 0], ["Ti", "6c", 0, 0, 0.1438], ["Fe", "3b", 0, 0, 0.5], ["Fe", "6c", 0, 0, 0.3334], ["Fe", "18h", 0.1645, 0.8355, 0.2473]]}}, "notes_on_the_results": {"notes": ["The formation energy is relative to ω-Zr (lower in r²SCAN than its usual form), ω-Ti (lower in r²SCAN than its usual form) and ferromagnetic bcc Fe.", "The TiFe₂ in the mixture lies 7 meV per atom below a measured form, which is in space group P6_3/mmc (COD 1539904).", "The relaxed crystal is itself among the listed phases, one from Alexandria."]}, "run_times": {"relaxation_and_ground_state": ["The learned potential PET-OMat, first guess at the structure, which DFT may not use (12 atoms): 11 s on 4 vCPUs (AMD EPYC).", "r²SCAN single point, 2 runs (12 atoms, spin-polarised): 21 s (64 k-points) and 1.7 min (256 k-points, light settings) on 4 vCPUs (Intel Xeon).", "r²SCAN relaxation (12 atoms, 256 k-points, spin-polarised, 6 steps): 4 s on one H100 GPU.", "r²SCAN relaxation (12 atoms, 256 k-points, spin-polarised, 7 steps): 48 s on 4 vCPUs (Intel Xeon Platinum 8488C).", "r²SCAN single point, 62 runs (light settings): from 8 s (12 atoms, 256 k-points) to 7.9 min (12 atoms, 256 k-points, spin-polarised) on 4 vCPUs, summing to 89 min.", "r²SCAN single point, 24 runs (12 atoms, spin-polarised): from 12 s (500 k-points) to 1.7 min (256 k-points, light settings) on 16 vCPUs, summing to 16 min.", "r²SCAN single point with band energies (12 atoms, 500 k-points, bands at 154 k-points, spin-polarised): 47 s on 4 vCPUs (Intel Xeon 6975P-C).", "Together these used 10 vCPU-hours and 4 s of an H100."]}}